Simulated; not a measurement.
{"material": "amorphous C₇₃H₂₇ at 2.521 g/cm³", "family": "covalent amorphous films", "design": {"base": "C", "second": "H", "second_percent": 27, "third": null, "third_percent": 0, "fourth": null, "fourth_percent": 0, "packing": 88}, "nominal_atomic_percent": {"C": 73.0, "H": 27.0}, "method": "One cell of this glass, which learned potentials quenched from the melt and DFT then relaxed. One cell's values scatter about the glass's. Springs hindered gas molecules from forming while it was hot, and where there is Si they also hinder any O from bonding to C or H. The density is an input. So fast a quench leaves far more dangling bonds than a real film has, and the composition may really crystallise or unmix. VASP then calculated the cells in r²SCAN+rVV10 at one k-point, without spin. A learned potential proposes how the ions follow a strain or a field, and directions in which it slides are pinned. That can leave one cell's modulus a fifth too high. The moduli are Voigt's averages, an upper bound. Neighbours are counted within 0.4 Å of the sum of their covalent radii but not across four-membered rings, and their means are over the atoms other than hydrogen. The mean bond length averages each kind of bond's median, and leaves out bonds to hydrogen. The formation energy is from the elements' crystals and molecules, with no correction. The electrons' responses are plain r²SCAN's. The spectrum is of independent electrons on a finer mesh, with the empty bands raised by HSE06's shift. The index is at 633 nm, from ε∞ in a finite field, with that spectrum's dispersion.", "check_against_measurements": {"summary": "Against measurements on deposited films, at their measured densities, this method's mean error, and its root-mean-square error in a change, were: Young's modulus 15% high and 31% (9 cases, and 4 with no value); index 31% high and 76% (10 cases, and 7 with no value); dielectric constant κ 4% low and 23% (13 cases, and 1 with no value). Over amorphous materials of all sorts, they were 1% high and 2% for 50 bond lengths, and 1% high and 13% for 53 coordination numbers. The index did no better than predicting no change. No formation energy or thermal conductivity was compared.", "properties": {"Young's modulus": {"bar": "missed, with an error in a change of 31%, against a bar of 22% and 143% for predicting no change", "least_change_taken_as_resolved": "37%"}, "dielectric constant κ": {"bar": "missed, with an error in a change of 23%, against a bar of 15% and 40% for predicting no change", "least_change_taken_as_resolved": "27%"}, "mean bond length": {"bar": "missed, with an error in a change of 2.7% among films, against a bar of 2% and 22% for predicting no change", "least_change_taken_as_resolved": "4%"}, "mean coordination number": {"bar": "missed, with an error in a change of 13% (15% among films), against a bar of 10% and 69% for predicting no change", "least_change_taken_as_resolved": "17%"}}, "failed": {"refractive index": "an error in a change of 76%, against a bar of 3.5% and 18% for predicting no change"}}, "atoms_in_the_cell": {"C": 92, "H": 34}, "density_g_per_cm3": 2.521, "youngs_modulus_gpa": 403.223, "mean_coordination": 3.543, "mean_bond_length_angstrom": 1.499, "formation_energy_ev_per_atom": 0.359, "pressure_gpa": 12.969, "bulk_modulus_gpa": 252.294, "shear_modulus_gpa": 163.43, "hse06_gap_between_levels_at_gamma_ev": 0.275, "failures": ["It gave no response to a field. Its gap in r²SCAN is under 0.25 eV, which is too narrow for a finite field."], "structure_from_the_learned_potential": {"cubic_cell_side_angstrom": 9.087, "positions_angstrom": {"C": [[4.498, 5.587, 8.945], [3.973, 4.148, 8.633], [1.495, 6.484, 3.586], [8.559, 8.184, 8.94], [7.547, 8.625, 3.288], [5.71, 3.443, 7.013], [7.349, 1.748, 4.501], [6.31, 3.923, 0.448], [8.201, 0.469, 4.286], [4.584, 0.873, 7.911], [3.61, 3.022, 2.074], [5.136, 6.241, 7.698], [8.451, 3.574, 1.473], [5.354, 3.317, 8.489], [1.112, 8.226, 1.765], [0.755, 2.705, 5.224], [1.548, 5.355, 7.599], [6.545, 6.471, 0.718], [7.525, 3.019, 2.364], [7.175, 5.402, 4.396], [3.554, 6.573, 0.457], [2.984, 3.324, 4.51], [4.576, 3.708, 6.271], [7.941, 0.158, 1.988], [1.56, 2.742, 7.995], [5.354, 3.137, 3.968], [8.157, 6.521, 4.516], [1.484, 6.905, 5.029], [0.415, 1.951, 7.523], [8.593, 4.218, 8.316], [3.445, 4.049, 7.156], [0.983, 6.665, 7.63], [2.53, 2.892, 6.879], [6.126, 8.414, 3.73], [7.966, 4.351, 6.986], [6.645, 5.484, 3.002], [7.243, 0.968, 0.948], [7.61, 2.112, 5.979], [3.853, 0.172, 5.564], [5.334, 5.02, 2.372], [4.915, 0.37, 6.558], [5.26, 1.851, 8.795], [1.262, 3.152, 2.874], [8.004, 2.622, 3.551], [0.456, 7.103, 2.648], [5.663, 5.307, 0.868], [7.019, 3.31, 6.588], [1.014, 4.226, 8.438], [5.039, 3.512, 2.516], [2.003, 3.103, 5.517], [5.012, 8.382, 1.299], [8.35, 7.394, 3.457], [1.597, 4.336, 0.767], [2.968, 3.574, 0.69], [3.392, 0.408, 8.414], [4.306, 3.478, 4.925], [3.997, 0.259, 4.14], [2.56, 8.647, 7.614], [2.782, 6.835, 2.985], [2.376, 2.355, 0.092], [6.08, 7.864, 5.137], [2.657, 8.105, 2.164], [2.75, 6.15, 5.646], [7.007, 8.672, 7.288], [6.05, 8.723, 6.304], [2.593, 5.227, 6.792], [1.653, 7.783, 8.257], [0.126, 6.417, 5.535], [4.979, 0.692, 1.941], [3.791, 7.736, 1.168], [6.164, 2.965, 1.674], [0.721, 3.622, 1.697], [0.437, 0.888, 3.588], [0.77, 8.061, 0.293], [2.617, 3.238, 3.165], [3.581, 1.328, 1.892], [7.812, 3.967, 0.283], [8.148, 7.95, 7.563], [9.052, 2.145, 6.265], [2.707, 8.752, 6.198], [5.886, 1.57, 1.073], [0.36, 2.492, 3.803], [5.867, 1.727, 4.272], [5.298, 0.565, 3.503], [1.621, 8.428, 5.262], [6.253, 7.786, 0.862], [2.911, 0.255, 3.123], [1.731, 0.409, 4.123], [8.95, 6.996, 6.899], [0.325, 0.453, 2.129], [2.987, 1.224, 0.499], [7.479, 8.612, 0.743]], "H": [[6.419, 5.405, 5.183], [7.572, 6.267, 0.444], [5.292, 7.116, 5.201], [3.47, 6.928, 5.887], [0.723, 8.726, 5.792], [0.139, 6.303, 1.963], [6.201, 3.733, 4.239], [0.343, 5.367, 5.659], [2.541, 6.27, 0.48], [7.493, 5.322, 6.913], [8.33, 9.063, 5.236], [8.761, 4.293, 6.266], [0.654, 1.237, 1.454], [7.167, 1.3, 6.531], [1.608, 5.364, 1.095], [7.47, 5.138, 2.393], [3.592, 6.987, 3.691], [4.543, 5.624, 2.77], [7.022, 7.307, 5.23], [7.767, 4.493, 4.52], [7.931, 1.619, 0.443], [6.656, 6.53, 2.764], [6.215, 6.156, 7.71], [2.084, 1.226, 4.728], [1.353, 5.4, 3.592], [4.797, 5.818, 6.771], [5.476, 1.585, 5.27], [8.882, 1.439, 8.231], [5.63, 7.668, 3.125], [3.213, 5.566, 4.858], [3.062, 6.01, 2.356], [4.905, 7.296, 7.705], [6.756, 0.276, 8.07], [3.114, 1.98, 6.833]]}}, "structure_relaxed_by_dft": {"cubic_cell_side_angstrom": 9.087, "positions_angstrom": {"C": [[4.357, 5.63, 8.885], [3.946, 4.131, 8.606], [1.601, 6.476, 3.568], [8.672, 8.21, 8.926], [7.537, 8.576, 3.278], [5.695, 3.45, 7.008], [7.341, 1.741, 4.45], [6.275, 4.007, 0.45], [8.184, 0.459, 4.27], [4.62, 0.939, 7.899], [3.592, 3.032, 2.049], [5.072, 6.226, 7.664], [8.436, 3.634, 1.473], [5.362, 3.401, 8.473], [1.143, 8.257, 1.817], [0.725, 2.731, 5.207], [1.585, 5.244, 7.528], [6.477, 6.519, 0.708], [7.5, 3.078, 2.362], [7.12, 5.426, 4.449], [3.228, 6.736, 0.269], [2.969, 3.282, 4.488], [4.565, 3.583, 6.253], [7.955, 0.131, 1.981], [1.527, 2.697, 7.976], [5.336, 3.115, 3.939], [8.245, 6.431, 4.512], [1.571, 6.848, 5.017], [0.352, 1.926, 7.504], [8.584, 4.252, 8.32], [3.438, 3.945, 7.131], [1.083, 6.566, 7.667], [2.495, 2.818, 6.859], [6.113, 8.403, 3.707], [7.933, 4.343, 7.014], [6.606, 5.51, 3.026], [7.265, 0.989, 0.962], [7.591, 2.107, 5.925], [3.856, 0.218, 5.588], [5.285, 5.039, 2.402], [4.947, 0.405, 6.564], [5.372, 1.881, 8.728], [1.246, 3.169, 2.858], [7.989, 2.638, 3.524], [0.536, 7.142, 2.712], [5.535, 5.385, 0.88], [7.014, 3.265, 6.612], [1.014, 4.169, 8.405], [5.015, 3.526, 2.504], [1.985, 3.068, 5.495], [4.972, 8.42, 1.26], [8.413, 7.373, 3.524], [1.577, 4.322, 0.729], [2.944, 3.564, 0.668], [3.452, 0.39, 8.428], [4.284, 3.395, 4.903], [3.991, 0.305, 4.167], [2.64, 8.595, 7.636], [2.889, 6.925, 3.004], [2.369, 2.323, 0.073], [6.025, 7.866, 5.129], [2.681, 8.195, 2.197], [2.832, 6.124, 5.645], [7.111, 8.654, 7.238], [6.08, 8.743, 6.296], [2.635, 5.138, 6.743], [1.933, 7.502, 8.474], [0.24, 6.295, 5.506], [4.973, 0.723, 1.944], [3.738, 7.858, 1.127], [6.146, 3.01, 1.658], [0.703, 3.629, 1.677], [0.424, 0.89, 3.6], [0.846, 8.025, 0.348], [2.597, 3.248, 3.14], [3.572, 1.366, 1.889], [7.792, 4.069, 0.29], [8.29, 7.973, 7.509], [9.022, 2.139, 6.24], [2.692, 8.761, 6.249], [5.898, 1.6, 1.065], [0.342, 2.52, 3.792], [5.871, 1.723, 4.234], [5.291, 0.564, 3.485], [1.634, 8.388, 5.263], [6.252, 7.834, 0.81], [2.904, 0.319, 3.148], [1.716, 0.413, 4.146], [0.014, 6.958, 6.906], [0.335, 0.458, 2.145], [2.953, 1.196, 0.508], [7.522, 8.637, 0.697]], "H": [[6.33, 5.446, 5.206], [7.499, 6.257, 0.447], [5.114, 7.273, 5.191], [3.517, 6.904, 5.955], [0.71, 8.653, 5.761], [0.168, 6.376, 2.003], [6.158, 3.738, 4.241], [0.489, 5.256, 5.674], [2.616, 6.175, 0.937], [7.415, 5.297, 6.938], [8.311, 9.071, 5.233], [8.695, 4.317, 6.259], [0.654, 1.237, 1.461], [7.152, 1.275, 6.458], [1.519, 5.364, 1.016], [7.438, 5.175, 2.42], [3.655, 7.121, 3.75], [4.508, 5.589, 2.897], [6.856, 7.211, 5.294], [7.645, 4.468, 4.58], [7.96, 1.669, 0.499], [6.607, 6.553, 2.788], [6.151, 6.13, 7.723], [2.04, 1.213, 4.788], [1.499, 5.391, 3.518], [4.784, 5.776, 6.73], [5.501, 1.57, 5.233], [8.766, 1.464, 8.203], [5.604, 7.665, 3.1], [3.355, 5.587, 4.856], [3.246, 6.132, 2.381], [4.876, 7.29, 7.617], [6.852, 0.228, 8.05], [3.046, 1.882, 6.808]]}}, "run_times": ["melt and quenches on learned NEPs in LAMMPS, and an anneal on PET-MAD-S 1.6, 6 runs (125 to 126 atoms): 5,678 to 8,336 s each on 4 vCPUs (AMD EPYC).", "r²SCAN+rVV10 relaxation in VASP, 5 runs (125 to 126 atoms): 328 to 1,178 s each on 16 vCPUs (AMD EPYC, Intel Xeon).", "a step, with no result, 3 runs: 57 to 75 s each on 16 vCPUs (AMD EPYC).", "r²SCAN+rVV10 elastic constants in VASP, with no result: 549 s on 16 vCPUs (AMD EPYC).", "HSE06 levels in VASP, 3 runs (125 to 126 atoms): 82 to 449 s each on 16 vCPUs (AMD EPYC).", "r²SCAN optical spectrum in VASP, 3 runs (125 to 126 atoms): 252 to 403 s each on 16 vCPUs (AMD EPYC, Intel Xeon).", "r²SCAN+rVV10 elastic constants in VASP, 4 runs (126 atoms): 760 to 1,132 s each on 16 vCPUs (AMD EPYC)."]}